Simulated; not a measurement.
{"formula": "Pb3O4", "space_group": "P4_2/mbc", "property": "phonon spectrum", "method": {"name": "harmonic phonons by finite displacements in r²SCAN", "program": "The DFT code for the forces and phonopy 4.13 for the interpolation, with our own scripts for the force constants and sums", "known_error": "In our tests of r²SCAN on insulators without moments, the highest optical frequency at Γ, without any longitudinal shift, was typically 1.3% from the measured one (91 crystals) and the entropy at 298 K 1.2% (62), with nine in ten within about 6 and 4%, but one soft polar mode was 30% too low."}, "notes": ["The force constants are from frozen waves at 6 distinct wavevectors, on a superlattice that is at least 13 Å across.", "The LO–TO splitting is from Born charges and ε∞ found by perturbation theory with r²SCAN.", "The sums over the modes are given whether or not the crystal survives to each temperature, and leave out anharmonicity and thermal expansion.", "An instability between the calculated wavevectors could be missed, as could a weak one to a uniform strain.", "The Debye temperature is that of a Debye spectrum with the same mean frequency, and can lie far from the usual one, which rests on the sound waves.", "The dispersion's lines are in the reciprocal axes of the conventional cell, and run from Γ up to the wave that doubles the primitive cell. A point with * is interpolated, which is least sure for the lowest branches, and can make a real mode imaginary. At ζ = 0 the longitudinal modes have their shift for that direction.", "A negative frequency is an imaginary one.", "The vibrations are calculated without spin–orbit coupling, which can shift them with such heavy atoms.", "The remaining notes are on the crystal's structure and ground state.", "The gap in r²SCAN is typically 20 to 30% too narrow, by our tests."], "caution": "Some of these results are doubtful; see the notes after them.", "structure": {"cell": {"a": 8.903, "c": 6.629}, "sites": [["Pb", "4d", 0, 0.5, 0.25], ["Pb", "8h", 0.1453, 0.1641, 0], ["O", "8g", 0.329, 0.829, 0.25], ["O", "8h", 0.0946, 0.6341, 0]], "relaxed_in": "r²SCAN", "starting_structure": "a measured one from the Crystallography Open Database"}, "values": {"has_imaginary_modes": null, "highest_frequency_cm-1": 561, "optical_frequencies_at_gamma_cm-1": [33, 33, 42, 49, 54, 54, 54, 56, 56, 65, 65, 71, 71, 73, 74, 75, 83, 84, 84, 85, 85, 110, 111, 111, 114, 114, 114, 115, 121, 122, 126, 150, 150, 155, 155, 157, 161, 203, 203, 219, 222, 232, 252, 271, 271, 308, 308, 309, 309, 312, 313, 325, 350, 351, 375, 375, 381, 391, 391, 391, 410, 410, 434, 453, 453, 454, 454, 468, 468, 469, 474, 500, 505, 505, 514, 519, 519, 528, 542, 546, 561], "frequencies_at_zone_boundary_cm-1": {"M": [9, 9, 26, 26, 33, 33, 40, 40, 54, 54, 68, 68, 70, 70, 71, 71, 74, 74, 79, 79, 80, 80, 84, 84, 113, 113, 114, 114, 115, 115, 117, 117, 121, 121, 154, 154, 155, 155, 159, 159, 203, 203, 220, 220, 278, 278, 279, 279, 283, 283, 302, 302, 309, 309, 350, 350, 352, 352, 374, 374, 392, 392, 435, 435, 447, 447, 451, 451, 452, 452, 454, 454, 470, 470, 508, 508, 518, 518, 526, 526, 544, 544, 552, 552], "Z": [25, 25, 38, 38, 48, 48, 51, 51, 54, 54, 59, 59, 63, 63, 67, 67, 69, 69, 71, 71, 100, 100, 106, 106, 110, 110, 113, 113, 129, 129, 132, 132, 144, 144, 146, 146, 161, 161, 174, 174, 176, 176, 184, 184, 242, 242, 266, 266, 301, 301, 313, 313, 355, 355, 360, 360, 367, 367, 370, 370, 389, 389, 393, 393, 423, 423, 456, 456, 472, 472, 474, 474, 503, 503, 514, 514, 521, 521, 526, 526, 531, 531, 543, 543], "X": [26, 26, 32, 32, 34, 34, 39, 39, 47, 47, 65, 65, 70, 70, 71, 71, 75, 75, 79, 79, 79, 79, 88, 88, 109, 109, 111, 111, 115, 115, 121, 121, 124, 124, 154, 154, 154, 154, 158, 158, 200, 200, 220, 220, 254, 254, 280, 280, 294, 294, 309, 309, 324, 324, 347, 347, 350, 350, 375, 375, 398, 398, 412, 412, 452, 452, 452, 452, 458, 458, 464, 464, 466, 466, 509, 509, 509, 509, 524, 524, 544, 544, 556, 556], "R": [30, 30, 35, 35, 43, 43, 48, 48, 55, 55, 57, 57, 62, 62, 62, 62, 77, 77, 80, 80, 100, 100, 106, 106, 109, 109, 112, 112, 128, 128, 129, 129, 144, 144, 146, 146, 166, 166, 171, 171, 178, 178, 179, 179, 254, 254, 275, 275, 285, 285, 310, 310, 346, 346, 348, 348, 374, 374, 374, 374, 398, 398, 403, 403, 432, 432, 437, 437, 472, 472, 475, 475, 505, 505, 510, 510, 523, 523, 527, 527, 535, 535, 535, 535], "A": [35, 35, 35, 35, 44, 44, 44, 44, 50, 50, 50, 50, 71, 71, 71, 71, 74, 74, 74, 74, 104, 104, 104, 104, 107, 107, 107, 107, 129, 129, 129, 129, 145, 145, 145, 145, 174, 174, 174, 174, 177, 177, 177, 177, 277, 277, 277, 277, 281, 281, 281, 281, 360, 360, 360, 360, 368, 368, 368, 368, 393, 393, 393, 393, 435, 435, 435, 435, 474, 474, 474, 474, 508, 508, 508, 508, 529, 529, 529, 529, 531, 531, 531, 531]}, "dispersion_cm-1": {"(ζ, 0, 0)": {"ζ = 0": [0, 0, 0, 33, 33, 42, 49, 54, 54, 54, 56, 64, 65, 65, 71, 71, 73, 74, 75, 83, 84, 85, 85, 86, 110, 111, 111, 114, 115, 115, 115, 121, 122, 126, 150, 155, 155, 157, 160, 161, 203, 203, 219, 222, 232, 252, 271, 285, 308, 309, 309, 312, 313, 325, 332, 350, 351, 375, 381, 381, 391, 391, 391, 410, 434, 453, 453, 454, 454, 468, 468, 469, 470, 474, 500, 505, 511, 514, 519, 528, 542, 546, 550, 561], "ζ = 1/4*": [13, 17, 21, 33, 33, 37, 45, 49, 50, 51, 62, 64, 67, 69, 71, 73, 73, 74, 74, 82, 83, 83, 86, 88, 110, 110, 110, 111, 112, 119, 119, 121, 122, 126, 151, 155, 155, 157, 158, 160, 201, 202, 219, 221, 240, 261, 266, 288, 299, 305, 309, 309, 317, 329, 331, 350, 351, 367, 376, 376, 394, 397, 402, 412, 440, 452, 453, 455, 457, 463, 465, 467, 468, 470, 503, 507, 511, 513, 521, 527, 543, 545, 552, 560], "ζ = 1/2": [26, 26, 32, 32, 34, 34, 39, 39, 47, 47, 65, 65, 70, 70, 71, 71, 75, 75, 79, 79, 79, 79, 88, 88, 109, 109, 111, 111, 115, 115, 121, 121, 124, 124, 154, 154, 154, 154, 158, 158, 200, 200, 220, 220, 254, 254, 280, 280, 294, 294, 309, 309, 324, 324, 347, 347, 350, 350, 375, 375, 398, 398, 412, 412, 452, 452, 452, 452, 458, 458, 464, 464, 466, 466, 509, 509, 509, 509, 524, 524, 544, 544, 556, 556]}, "(ζ, ζ, 0)": {"ζ = 0": [0, 0, 0, 33, 33, 42, 49, 54, 54, 54, 56, 64, 65, 65, 71, 71, 73, 74, 75, 83, 84, 85, 85, 86, 110, 111, 111, 114, 115, 115, 115, 121, 122, 126, 150, 155, 155, 157, 160, 161, 203, 203, 219, 222, 232, 252, 271, 285, 308, 309, 309, 312, 313, 325, 332, 350, 351, 375, 381, 381, 391, 391, 391, 410, 434, 453, 453, 454, 454, 468, 468, 469, 470, 474, 500, 505, 511, 514, 519, 528, 542, 546, 550, 561], "ζ = 1/4*": [-2, 17, 33, 34, 34, 36, 37, 43, 46, 55, 64, 67, 68, 69, 72, 72, 73, 74, 74, 76, 81, 85, 86, 87, 109, 109, 112, 113, 114, 115, 120, 121, 121, 126, 151, 154, 155, 157, 158, 160, 201, 202, 219, 221, 247, 266, 273, 281, 298, 301, 308, 309, 309, 323, 336, 350, 350, 363, 374, 374, 392, 399, 411, 420, 442, 452, 452, 454, 458, 459, 459, 463, 469, 470, 505, 509, 512, 515, 522, 528, 543, 545, 551, 558], "ζ = 1/2": [9, 9, 26, 26, 33, 33, 40, 40, 54, 54, 68, 68, 70, 70, 71, 71, 74, 74, 79, 79, 80, 80, 84, 84, 113, 113, 114, 114, 115, 115, 117, 117, 121, 121, 154, 154, 155, 155, 159, 159, 203, 203, 220, 220, 278, 278, 279, 279, 283, 283, 302, 302, 309, 309, 350, 350, 352, 352, 374, 374, 392, 392, 435, 435, 447, 447, 451, 451, 452, 452, 454, 454, 470, 470, 508, 508, 518, 518, 526, 526, 544, 544, 552, 552]}, "(0, 0, ζ)": {"ζ = 0": [0, 0, 0, 33, 33, 42, 49, 54, 54, 54, 56, 56, 65, 65, 71, 73, 73, 74, 75, 83, 84, 84, 85, 85, 110, 111, 111, 114, 115, 115, 115, 121, 126, 137, 150, 150, 155, 155, 157, 161, 203, 203, 219, 222, 232, 252, 271, 271, 308, 308, 309, 309, 312, 313, 325, 350, 375, 375, 381, 391, 391, 391, 410, 410, 410, 434, 453, 454, 454, 468, 468, 469, 474, 500, 505, 505, 514, 519, 519, 528, 542, 546, 554, 561], "ζ = 1/4*": [15, 15, 36, 36, 39, 49, 49, 52, 53, 54, 54, 56, 66, 66, 70, 70, 71, 71, 74, 74, 89, 96, 96, 104, 110, 110, 110, 112, 114, 114, 127, 127, 139, 150, 150, 150, 153, 154, 154, 155, 193, 193, 208, 209, 235, 249, 269, 269, 304, 304, 312, 313, 330, 330, 335, 359, 376, 376, 376, 377, 386, 386, 406, 406, 429, 432, 432, 463, 463, 468, 472, 472, 500, 504, 504, 506, 516, 516, 519, 533, 536, 541, 551, 551], "ζ = 1/2": [25, 25, 38, 38, 48, 48, 51, 51, 54, 54, 59, 59, 63, 63, 67, 67, 69, 69, 71, 71, 100, 100, 106, 106, 110, 110, 113, 113, 129, 129, 132, 132, 144, 144, 146, 146, 161, 161, 174, 174, 176, 176, 184, 184, 242, 242, 266, 266, 301, 301, 313, 313, 355, 355, 360, 360, 367, 367, 370, 370, 389, 389, 393, 393, 423, 423, 456, 456, 472, 472, 474, 474, 503, 503, 514, 514, 521, 521, 526, 526, 531, 531, 543, 543]}}, "density_of_states": {"bin_width_cm-1": 40, "percent_of_modes": [6, 18, 12, 11, 4, 2, 4, 6, 5, 6, 5, 8, 6, 8, 0]}, "mean_frequency_cm-1": 250, "mean_frequency_by_element_cm-1": {"Pb": 103, "O": 360}, "debye_temperature_of_the_mean_frequency_K": 479, "widest_gap_cm-1": 10, "branch_groups": [{"branches": 44, "range_cm-1": [0, 222], "kinetic_energy_percent": {"Pb": 78, "O": 22}}, {"branches": 40, "range_cm-1": [232, 561], "kinetic_energy_percent": {"O": 96}}], "zero_point_energy_meV_per_atom": 46.5, "vibrational_free_energy_meV_per_atom": {"50 K": 45, "100 K": 41, "200 K": 23, "298 K": -4, "600 K": -128, "1000 K": -348}, "vibrational_entropy_J_per_K_mol_atoms": {"50 K": 5.3, "100 K": 12.0, "200 K": 22.6, "298 K": 30.6, "600 K": 46.5, "1000 K": 58.9}, "isochoric_heat_capacity_J_per_K_mol_atoms": {"50 K": 7.3, "100 K": 12.3, "200 K": 18.4, "298 K": 21.3, "600 K": 23.9, "1000 K": 24.6}, "isochoric_specific_heat_at_298_K_J_per_g_K": 0.218, "mean_on_site_force_constant_N_per_m": {"Pb": 205, "O": 141}, "rms_displacement_along_one_axis_at_298_K_Å": null, "rms_displacement_along_one_axis_at_0_K_Å": null, "rms_displacement_by_axis_at_298_K_Å": null}, "measured": ["The measured heat capacity is 20.99 J/(K·mol of atoms), at 298 K (quoted by the CRC Handbook of Chemistry and Physics, 2000).", "The measured standard entropy is 30.19 J/(K·mol of atoms), at 298 K (quoted by the CRC Handbook of Chemistry and Physics, 2000).", "The measured highest Raman-active phonon that isn't an LO mode is 548 cm⁻¹, at room temperature, by Raman spectroscopy (Li et al., Materials, 2024).", "A measured heat capacity is at constant pressure, and so tends to lie above one at constant volume. It also includes any share of the spins and of the conduction electrons.", "A measured entropy includes any share of the spins and of the conduction electrons, and what expansion adds, which a value at a fixed volume leaves out.", "A measured frequency includes anharmonicity, which a harmonic one leaves out, and a mode that the measurement doesn't see can lie higher.", "Measured: heat capacity 147.02 J/(mol K) (tetragonal, 298 K).", "Measured: heat capacity 146.9 J/(mol K) (298 K).", "Measured: highest zone-centre phonon 548 cm⁻¹ (minium, powder, 295 K, micro-Raman).", "Measured: standard entropy 50.5 cal/(mol K) (minium, tetragonal, 298 K).", "Measured: standard entropy 211.3 J/(mol K) (minium, 298 K)."], "ground_state": {"method": "r²SCAN", "program": "dft", "energy_above_hull_meV_per_atom": 0, "magnetic_order": "none"}, "notes_on_the_results": {"notes": ["The optical frequencies at Γ are without the shift of the longitudinal modes, which takes none above the highest.", "The zone's boundary is listed only where a wave doubles the cell. The softest mode there has 92% of its kinetic energy on Pb, and moves the atoms mostly perpendicular to c. Pb moves furthest.", "A mode at Γ or on the zone's boundary is too soft, beside the calculation's noise, to be sure of its frequency or that it's real, so the displacements are unsettled and may be far off, and the sums at 50 to 200 K are less sure than the rest.", "The remaining notes are on the crystal's structure and ground state.", "The crystal's relaxation began in space group Pbam with 28 atoms in the primitive cell, and ended within 0.03 Å of the higher symmetry of space group P4_2/mbc."]}, "run_times": {"this_property": ["r²SCAN single point (28 atoms, 64 k-points): 24 s on 4 vCPUs (AMD EPYC).", "r²SCAN single point, 57 runs: from 27 s (28 atoms, 64 k-points) to 80 s (56 atoms, 32 k-points) on 16 vCPUs (AMD EPYC), summing to 52 min.", "r²SCAN DFPT permittivity and Born charges with their ground state (28 atoms, 36 k-points, further k-points of its own for the field's response): 73 s on 16 vCPUs (AMD EPYC).", "phonopy, phonon spectrum and thermal properties from given force constants (28 atoms): 3 s on 4 vCPUs (AMD EPYC).", "phonopy, phonon density of states from given force constants (28 atoms): 2 s on 4 vCPUs (AMD EPYC).", "phonopy, phonon dispersion from given force constants (28 atoms): 2 s on 4 vCPUs (AMD EPYC).", "Together these used 14 vCPU-hours."]}}